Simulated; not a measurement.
{"formula": "BaBi2O6", "space_group": "P-31m", "property": "electric field gradients and quadrupole couplings", "method": {"name": "r²SCAN", "program": "dft", "known_error": "In our tests on 74 crystals, 83 quadrupole couplings of various elements lay typically 10% from the measured ones, and within 25% four times in five, though small ones can be far off."}, "notes": ["The gradients are for atoms at rest. Vzz is the tensor's principal value of largest size. A coupling is the size of eQVzz/h, for the isotope's tabulated quadrupole moment Q (Stone, IAEA, INDC(NDS)-0833, 2021, and for Bi arXiv:2503.19488). The gradients are calculated with harder PAW data than usual, which can change the gradients at elements other than Bi by about a tenth.", "Spin–orbit coupling is left out, which can move the gradients at and beside Bi. In our tests it moved some heavy elements' by next to nothing, and Bi's in Bi₂Se₃ by over half.", "The remaining notes are on the crystal's structure and ground state.", "The gap in r²SCAN is typically 20 to 30% too narrow, by our tests."], "caution": "Some of these results are doubtful; see the notes after them.", "structure": {"cell": {"a": 5.606, "c": 5.781}, "sites": [["Ba", "1a", 0, 0, 0], ["Bi", "2d", "1/3", "2/3", 0.5], ["O", "6k", 0.3804, 0, 0.295]], "relaxed_in": "r²SCAN", "starting_structure": "a calculated one, made by putting other elements into a structure from the Materials Project or the Crystallography Open Database and relaxing it with the learned potential PET-OMat"}, "values": {"sites": {"Ba": {"Vzz_1e21_V_per_m2": -6.43, "asymmetry": 0.0, "isotope": "137Ba", "quadrupole_coupling_size_MHz": 36.7, "highest_NQR_line_MHz": 18.3}, "Bi": {"Vzz_1e21_V_per_m2": 9.09, "asymmetry": 0.0, "Vzz_axis": "along c", "isotope": "209Bi", "quadrupole_coupling_size_MHz": 92.8, "highest_NQR_line_MHz": 15.5}, "O": {"Vzz_1e21_V_per_m2": -10.1, "asymmetry": 0.82, "isotope": "17O", "quadrupole_coupling_size_MHz": 6.25, "highest_NQR_line_MHz": 1.7}}}, "ground_state": {"method": "r²SCAN", "program": "dft", "energy_above_hull_meV_per_atom": 0, "magnetic_order": "none"}, "notes_on_the_results": {"notes": ["By Löwdin's projections, Bi's p orbital along the axis of Vzz holds 0.55 electrons, and the two across it 0.57 each on average. These counts move charge from anions to cations, so they compare only between sites with like neighbours, and to about 0.03 electron. So small an imbalance says little about the gradient.", "Where the asymmetry is near 1, Vzz's sign and axis say little.", "The remaining notes are on the crystal's structure and ground state.", "Learned potentials relaxed some other structures of this formula and put them higher, and DFT didn't calculate them, so one may still be lower."]}, "run_times": {"this_property": ["r²SCAN single point with electric field gradients (9 atoms, 7×7×7 k-mesh, 800 eV cutoff): 15 s on 4 vCPUs (AMD EPYC).", "r²SCAN single point (9 atoms, 7×7×7 k-mesh): 9 s on 4 vCPUs (AMD EPYC).", "Together these used 96 vCPU-seconds."]}}